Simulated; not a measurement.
{"formula": "Ca3IrGe3", "space_group": "Cmcm", "property": "plasma frequency and Fermi velocity", "method": {"name": "r²SCAN", "program": "The DFT code and BoltzTraP2 26.3.1", "known_error": "In our tests on 28 metals, its plasma frequencies missed the measured ones by 13% in the median and were mostly too high, most of all in the magnets Fe and FeSn, at 1.7 and 2.6 times the measured."}, "notes": ["BoltzTraP2 interpolated the bands from 303 irreducible k-points. The sums over the Fermi surface are at 300 K, without spin–orbit coupling. The plasma frequency is Drude's, unscreened. All electrons are taken to have one mean free path λ, which isn't calculated. Correlations that make electrons heavier are left out."], "values": {"plasma_frequency_eV": 2.91, "rms_fermi_velocity_1e5_m_per_s": 4.15, "resistivity_times_mean_free_path_1e-16_ohm_m2": 25.1, "lowest_plasma_frequency_eV": 1.58, "highest_plasma_frequency_eV": 4.27, "resistivity_times_mean_free_path_along_best_axis_1e-16_ohm_m2": 11.9, "resistivity_times_mean_free_path_along_worst_axis_1e-16_ohm_m2": 85.0}, "structure": {"cell": {"a": 4.215, "b": 10.706, "c": 13.514}, "sites": [["Ca", "4c", 0, 0.0044, 0.25], ["Ca", "8f", 0, 0.2796, 0.6012], ["Ir", "4a", 0, 0, 0], ["Ge", "4c", 0, 0.2939, 0.25], ["Ge", "8f", 0, 0.4341, 0.0905]], "relaxed_in": "r²SCAN", "starting_structure": "a calculated one from the Alexandria database"}, "ground_state": {"method": "r²SCAN", "program": "dft", "energy_above_hull_meV_per_atom": 39, "magnetic_order": "none"}, "notes_on_the_results": {"notes": ["The plasma frequency is 4.27 eV along a, 2.16 along c and 1.58 along b, with a root mean square of 2.91. On their own k-mesh, these sums have 0.41 states per eV and atom at the Fermi level.", "The resistivity times λ is 11.9 × 10⁻¹⁶ Ω m² along a, 42.2 along c and 85.0 along b, with a harmonic mean of 25.1."]}, "run_times": {"this_property": ["r²SCAN single point with band energies, 5 runs (14 atoms, 180 k-points): from 9 s (bands at 60 k-points) to 86 s (bands at 320 k-points) on 16 vCPUs, summing to 4.2 min.", "BoltzTraP2, band interpolation and Boltzmann transport, 3 runs (14 atoms, 6 bands): from 3 s (60 irreducible k-points) to 3 s (303 irreducible k-points) on 4 vCPUs (AMD EPYC), summing to 9 s.", "Together these used 67 vCPU-minutes."]}}